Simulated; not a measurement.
{"formula": "Tl2SmTbS4", "space_group": "P2/m", "property": "band gap", "method": {"name": "HSE06, without phonons or spin–orbit coupling, but for the values that name the coupling", "program": "our DFT code", "known_error": "In our tests on six semiconductors with 4f electrons in the core, HSE06's gap was narrower than the measured one, mostly an edge of absorption, by 0.35 eV on average and by up to 0.6."}, "notes": ["Real 4f levels can lie within the gap, and absorb light below it.", "Coordinates of k are in the reciprocal axes of the conventional cell.", "The remaining notes are on the crystal's structure and ground state.", "Sm and Tb are calculated as trivalent, with their 4f electrons held in the core, so those moments and levels are left out. Their PAW files are pslibrary's, regenerated with an added f projector that was set by agreement with VASP.", "Sm's empty 4f level may really lie below the conduction band, and narrow the gap.", "The ground state's values with spin–orbit coupling are our DFT code's without it, plus the changes that VASP finds in r²SCAN, since our DFT code can't add it with our PAW files that hold 4f electrons in the core."], "values": {"band_gap_eV": 2.16, "gap_type": "indirect", "valence_top_at": "zone-boundary point k = (0, 0, 0.5)", "conduction_bottom_at": "zone-boundary point k = (0.5, 0.5, −0.5)", "least_direct_gap_eV": 2.28, "least_direct_gap_at": "zone-boundary point k = (0, 0, 0.5)", "band_gap_with_spin_orbit_eV": 2.1, "least_direct_gap_with_spin_orbit_eV": 2.26}, "structure": {"cell": {"a": 7.004, "b": 4.043, "c": 7.806, "beta": 107.4}, "sites": [["Tl", "1a", 0, 0, 0], ["Tl", "1e", 0.5, 0.5, 0], ["Sm", "1f", 0, 0.5, 0.5], ["Tb", "1g", 0.5, 0, 0.5], ["S", "2m", 0.2386, 0, 0.7037], ["S", "2n", 0.27, 0.5, 0.2981]], "relaxed_in": "r²SCAN+rVV10", "starting_structure": "a calculated one from the Alexandria database"}, "ground_state": {"method": "r²SCAN+rVV10", "program": "our DFT code", "energy_above_hull_meV_per_atom": 1, "band_gap_eV": 1.76, "band_gap_with_spin_orbit_eV": 1.7, "magnetic_order_without_4f_moments": "none"}, "notes_on_the_results": {"notes": ["The gap with spin–orbit coupling is HSE06's, less the 0.06 eV that the coupling takes from the gap in VASP's r²SCAN on this structure. That is only an estimate. The least direct gap with it is estimated in the same way. The coupling can't be added in our DFT code, since our PAW files with 4f electrons in the core are only scalar-relativistic."]}, "run_times": {"this_property": ["Our DFT code, HSE06 single point with band energies (8 atoms, 50 k-points, bands at 5 k-points): 95 s on 16 vCPUs (Intel Xeon)."]}}